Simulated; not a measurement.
{"formula": "MnPd7Sb2Te2", "space_group": "I4/mmm", "property": "magnetic ground state among collinear orders", "method": {"name": "r²SCAN", "program": "dft", "known_error": "On metals of V to Ni other than oxides and halides in our tests, it told rightly whether a magnet has a net moment or is an antiferromagnet in 82 of 96, made strong magnets' net moments 14% too large on average, and gave moments to 13 of 22 that have no magnetic order. Its competing phases and elements may have used any of our builds. Put on one zero, their energies agreed within 0.13 meV per atom in nine of ten, but about one magnetic run in fifty ended in another state."}, "notes": ["The moments are spins alone, and a site's is that within a sphere whose radius is about 0.4 of its atom's shortest bond.", "A label such as Pd1 counts that element's sites, in the structure's order.", "The values with spin–orbit coupling rest on a further run, with no atom moved and the spins started along c. All the others leave it out.", "The polarisation is averaged over about 0.1 eV.", "Moments that are too large can reverse the polarisation's sign, as they do in iron.", "In our tests r²SCAN made most magnetic metals' net moments too large, a few by over half. A weak moment can be several times too large, and even a large one may not be real."], "caution": "Some of these results are doubtful; see the notes after them.", "values": {"magnetic_order": "ferromagnetic", "kind_of_order_is_decided_in_this_method": false, "net_moment_μB_per_formula_unit": 4.36, "magnetisation_T": 0.21, "site_moments_μB": {"Mn": 4.21, "Pd1": 0.12, "Pd3": 0.04}, "spin_polarisation_at_fermi_level_percent": 16, "with_spin_orbit": {"sizes_of_spin_moments_μB": {"Mn": 4.21}, "net_spin_moment_μB_per_formula_unit": 4.41}, "without_it_on_the_same_k_points": {"sizes_of_spin_moments_μB": {"Mn": 4.21}, "net_spin_moment_μB_per_formula_unit": 4.49}, "list_of_orders": [{"order": "spins opposed in none of the Mn–Mn pairs at 3.96 Å and all at 15.68 Å", "energy_meV_per_magnetic_atom": -6.7}, {"order": "parallel spins", "energy_meV_per_magnetic_atom": 0}, {"order": "spins opposed in half of the Mn–Mn pairs at 3.96 Å and half at 15.68 Å", "energy_meV_per_magnetic_atom": 17.9}, {"order": "spins opposed in all of the Mn–Mn pairs at 3.96 Å and half at 15.68 Å", "energy_meV_per_magnetic_atom": 43}]}, "structure": {"cell": {"a": 3.956, "c": 30.863}, "sites": [["Mn", "2a", 0, 0, 0], ["Pd", "2b", 0, 0, 0.5], ["Pd", "4e", 0, 0, 0.2969], ["Pd", "8g", 0, 0.5, 0.0633], ["Sb", "4e", 0, 0, 0.3815], ["Te", "4e", 0, 0, 0.209]], "relaxed_in": "r²SCAN", "starting_structure": "a calculated one from the Alexandria database"}, "ground_state": {"method": "r²SCAN", "program": "dft", "energy_above_hull_meV_per_atom": 93}, "notes_on_the_results": {"notes": ["By their coarse meshes of k-points, the list's energies can be several meV off.", "The magnetic order is undecided, since the lowest states are too close to rank with confidence. One of them has opposed spins and no net moment, and the values are for another.", "This is the lowest state found from five collinear starts. The list's distances and energies, per Mn, are from rougher runs with fewer k-points, on the structure relaxed from parallel spins. With the full k-points, and relaxed only where that promised a gain, the best other state lies 3.1 meV per Mn higher. The list leaves out further states, from +43 up."]}}